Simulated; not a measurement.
{"material": "amorphous SiO₂/largely crystalline HfO₂ with an oxide layer of 50% B and 50% Pa, at 3.6×10¹⁴ cations/cm²", "family": "thinner and thicker dipole layers between amorphous silica and largely crystalline hafnia", "design": {"dopant": "Pa", "codopant": "B", "share": 50, "cations": 4}, "added_cations_1e14_per_cm2": {"B": 1.81, "Pa": 1.81}, "method": "Learned potentials made this structure. NEP89 quenched the two films, and PET-MAD relaxed them, and then, with every mass set to 25 u, melted the middle of the stack at 5000 K, held it at 3200 K for 4.5 ps, cooled it to 1400 K in 9 ps and then to 100 K, and relaxed it. r²SCAN at 500 eV (PAW, Γ point, dipole correction) then relaxed it for up to 12 steps, towards 0.12 eV/Å. Atoms tagged 0 stayed where the potentials put them, and those tagged 2 moved as one body. The undoped stacks' and crystalline oxides' values were calculated beforehand in the DFT code, with the same PAW files. A threshold shift is the vacuum step of a blank, which is the same stack with a layer of HfO₂, less this stack's. The blank's layer has as many cations as this one. What HSE06 adds to the blank is taken from a blank with eight. No cell was tested for whether bonds still join the silica to the hafnia.", "check_against_measurements": "At this dose the method failed its check. With La, Al and Y, mean shifts from the blank were 0.165 V off, where predicting no shift gives 0.166, though the three came out in the measured order. From the stack with no layer, which wasn't the check's zero, they were 0.05 V off. The measured values were interpolated or scaled from other doses, and the other elements and quantities are unchecked at this one. No measured shift was compared for B. No measured shift was compared for Pa.", "limits": "There is no silicon channel, gate metal or fixed charge, and the layer was put at the interface by hand. The potentials have no explicit long-range electrostatics. PET-MAD's energies favour large dipoles more than r²SCAN's do, so it probably exaggerates differences between layers. The slab's free faces can set its gap. The melt's height is fixed by an assumed volume for each oxide, which the added thickness mostly repeats.", "note": "This is one small glass. Its step scatters from glass to glass by 0.6 to 1.2 V, depending on the layer, so only the mean of many is a prediction. A state's shares are as the DFT code divides it among the atoms, and another division would give other shares.", "zero_of_the_shifts": "The blank only adds HfO₂ to HfO₂, which should shift nothing, yet its vacuum step lies 0.21 ± 0.05 V from that of the stack with no layer, for an unknown cause. So the zero of these shifts is unsure by about that much, and those from the blank were mostly more negative than the measured ones.", "threshold_shift_of_all_cells_V": {"mean": -0.231, "standard_error": 0.065, "cells": 126, "mean_from_the_stack_with_no_layer": -0.014}, "r2SCAN": {"vacuum_step_hafnia_less_silica_eV": -2.439, "slab_gap_eV": 3.164, "highest_filled_state_shares": {"O": 0.96, "Si": 0.0, "Hf": 0.03, "Pa": 0.01, "B": 0.0}, "lowest_empty_state_shares": {"O": 0.1, "Si": 0.0, "Hf": 0.01, "Pa": 0.89, "B": 0.0}, "threshold_shift_V": 0.123, "largest_force_left_eV_per_angstrom": 0.087, "dopants": {"B": {"effective_coordination_number": 2.94, "oxygen_bond_angstrom": 1.37, "share_of_its_oxygens_on_Si": 0.5, "share_of_its_oxygens_on_Hf": 0.5}, "Pa": {"effective_coordination_number": 5.01, "oxygen_bond_angstrom": 2.154, "share_of_its_oxygens_on_Si": 0.11, "share_of_its_oxygens_on_Hf": 0.78}}, "Si_O_Si_bridges": 42, "oxygens_on_one_Si": 12, "O_O_bonds": 0}, "structure_from_the_learned_potentials": {"cell_angstrom": [10.5, 10.5, 28.0], "elements": "O O Si O Si O O O O O Si Si O O O O O O O Si O O Si O O O O O Si O O O O Si O Si O Si O O Si O O O Si O O O Si O Si Si Si Si Si O O O O O O O O O Si Si Si Si O Si O Si Hf O O O Hf Hf O O O O O O Hf Hf O O O O O O O O O O O O O O O Hf Hf O O Hf Hf O O Hf Hf O O O Hf O O Hf Hf Hf O Hf O O O O O Hf O O Hf Hf O Hf O O O O Hf Hf O O Hf Hf O O Pa O B O O O B O O Pa", "tags": "000100110111100000111011001101010000010101100100101111111100111110000000112212212121222121111221222222112111122221221122112121122211211112121112111111111111", "positions_angstrom": [[3.497, 2.172, 6.296], [4.709, 10.22, 8.623], [0.591, 2.062, 8.658], [7.388, 2.511, 9.643], [2.102, 1.363, 6.306], [1.678, 7.81, 5.198], [0.762, 2.068, 10.24], [2.834, 3.075, 11.475], [9.574, 1.588, 8.314], [8.487, 0.551, 10.616], [7.737, 5.813, 9.069], [8.631, 5.749, 11.635], [5.316, 3.909, 10.96], [1.025, 2.388, 5.64], [9.637, 4.157, 6.389], [4.038, 8.484, 5.85], [7.383, 0.137, 8.265], [5.687, 0.768, 6.456], [4.878, 7.337, 10.858], [3.807, 4.378, 11.325], [9.917, 6.466, 10.934], [10.448, 8.305, 8.931], [4.542, 1.013, 9.586], [7.131, 7.234, 9.569], [1.365, 6.654, 7.578], [8.922, 6.267, 8.009], [9.044, 8.759, 11.28], [2.379, 7.726, 9.801], [2.509, 8.99, 5.956], [6.598, 9.189, 11.386], [2.26, 10.498, 5.431], [3.055, 0.847, 10.142], [4.19, 7.248, 8.227], [8.236, 1.189, 9.133], [9.948, 6.637, 5.663], [6.011, 10.142, 7.597], [7.526, 5.428, 5.969], [3.773, 6.894, 9.751], [5.747, 3.474, 6.371], [0.961, 8.405, 11.653], [4.978, 2.168, 6.91], [9.084, 4.794, 12.841], [8.134, 4.9, 10.348], [4.911, 2.234, 8.553], [9.001, 5.64, 6.517], [2.519, 3.882, 17.844], [5.216, 6.1, 6.331], [1.629, 1.094, 7.854], [2.087, 1.706, 11.089], [0.963, 3.523, 8.018], [6.472, 7.622, 11.013], [10.263, 8.01, 10.613], [6.399, 2.673, 10.966], [1.749, 0.099, 13.73], [1.259, 4.869, 17.677], [3.403, 5.352, 10.078], [3.539, 5.129, 12.74], [1.593, 0.779, 12.282], [6.573, 4.87, 8.424], [2.074, 9.091, 7.509], [7.019, 2.784, 12.454], [5.508, 1.281, 10.854], [8.125, 10.321, 13.249], [3.271, 0.334, 14.2], [8.033, 9.928, 11.683], [6.244, 4.941, 6.816], [4.938, 7.596, 6.858], [1.471, 7.997, 8.504], [6.199, 8.6, 7.131], [1.042, 6.544, 5.979], [1.518, 5.007, 5.696], [0.704, 3.779, 6.415], [10.496, 7.143, 15.488], [4.674, 0.844, 19.306], [6.407, 6.55, 20.987], [9.907, 4.028, 20.797], [6.451, 1.789, 18.768], [8.156, 5.435, 21.279], [8.152, 9.314, 22.733], [7.969, 3.236, 18.288], [6.406, 4.026, 20.795], [8.482, 5.76, 19.226], [2.906, 6.55, 20.988], [1.107, 8.286, 18.638], [4.656, 5.436, 21.279], [1.155, 0.188, 21.265], [8.159, 6.875, 22.799], [9.613, 8.943, 15.522], [9.905, 1.307, 20.979], [1.137, 5.762, 19.072], [9.239, 5.574, 15.081], [6.158, 1.277, 15.072], [4.229, 8.555, 18.036], [4.654, 9.315, 22.737], [4.656, 6.875, 22.802], [10.407, 3.905, 17.399], [6.403, 9.278, 20.783], [4.654, 4.061, 22.748], [9.906, 6.553, 20.977], [4.654, 1.62, 22.794], [9.906, 9.281, 20.781], [6.407, 8.025, 22.369], [0.176, 2.439, 15.5], [2.284, 2.788, 15.268], [2.906, 9.276, 20.783], [9.787, 7.472, 19.016], [9.734, 2.119, 18.744], [1.163, 1.537, 19.177], [6.919, 8.83, 15.875], [1.155, 5.436, 21.278], [9.906, 8.023, 22.364], [1.157, 4.062, 22.75], [1.155, 1.619, 22.796], [5.022, 3.09, 18.018], [2.906, 8.024, 22.37], [2.905, 1.302, 20.977], [9.795, 1.27, 16.981], [2.981, 4.552, 14.551], [9.906, 2.769, 22.377], [6.405, 2.768, 22.375], [8.276, 8.673, 18.593], [4.043, 1.576, 15.428], [8.154, 4.061, 22.751], [1.56, 8.986, 13.841], [2.904, 4.026, 20.794], [4.656, 3.336, 14.529], [3.21, 1.051, 17.105], [4.654, 0.186, 21.263], [1.151, 6.874, 22.799], [6.405, 1.303, 20.981], [8.25, 5.061, 17.309], [3.071, 2.082, 18.716], [8.155, 1.619, 22.797], [2.882, 7.588, 19.064], [8.248, 0.886, 19.301], [6.761, 4.312, 16.072], [0.411, 4.109, 14.236], [1.154, 9.314, 22.736], [5.025, 5.025, 17.363], [8.155, 0.189, 21.264], [4.23, 5.951, 19.012], [7.338, 6.682, 12.067], [6.8, 3.032, 14.419], [2.906, 2.768, 22.373], [6.595, 0.312, 17.463], [8.695, 2.396, 14.891], [8.163, 10.451, 15.402], [0.602, 6.914, 13.559], [1.038, 8.065, 12.963], [0.562, 0.75, 14.61], [6.566, 6.373, 17.558], [1.425, 5.873, 16.377], [9.777, 4.839, 14.02], [9.533, 6.725, 17.215], [3.99, 5.603, 15.845], [6.348, 8.636, 17.926]]}, "structure_after_r2SCAN": {"cell_angstrom": [10.5, 10.5, 28.0], "elements": "O O Si O Si O O O O O Si Si O O O O O O O Si O O Si O O O O O Si O O O O Si O Si O Si O O Si O O O Si O O O Si O Si Si Si Si Si O O O O O O O O O Si Si Si Si O Si O Si Hf O O O Hf Hf O O O O O O Hf Hf O O O O O O O O O O O O O O O Hf Hf O O Hf Hf O O Hf Hf O O O Hf O O Hf Hf Hf O Hf O O O O O Hf O O Hf Hf O Hf O O O O Hf Hf O O Hf Hf O O Pa O B O O O B O O Pa", "tags": "000100110111100000111011001101010000010101100100101111111100111110000000112212212121222121111221222222112111122221221122112121122211211112121112111111111111", "positions_angstrom": [[3.497, 2.172, 6.296], [4.709, 10.22, 8.623], [0.591, 2.062, 8.658], [7.428, 2.549, 9.564], [2.102, 1.363, 6.306], [1.678, 7.81, 5.198], [0.809, 2.122, 10.239], [2.918, 3.17, 11.485], [9.574, 1.588, 8.314], [8.503, 0.604, 10.615], [7.73, 5.828, 9.069], [8.621, 5.84, 11.683], [5.421, 3.926, 10.938], [1.025, 2.388, 5.64], [9.637, 4.157, 6.389], [4.038, 8.484, 5.85], [7.383, 0.137, 8.265], [5.687, 0.768, 6.456], [4.853, 7.412, 10.857], [3.932, 4.429, 11.309], [9.97, 6.53, 11.078], [10.448, 8.305, 8.931], [4.595, 1.024, 9.59], [7.086, 7.238, 9.556], [1.365, 6.654, 7.578], [8.922, 6.267, 8.009], [8.925, 8.734, 11.094], [2.362, 7.701, 9.814], [2.509, 8.99, 5.956], [6.562, 9.251, 11.377], [2.26, 10.498, 5.431], [3.111, 0.917, 10.14], [4.19, 7.248, 8.227], [8.236, 1.189, 9.133], [9.948, 6.637, 5.663], [6.011, 10.142, 7.597], [7.526, 5.428, 5.969], [3.78, 6.915, 9.745], [5.747, 3.474, 6.371], [0.906, 8.704, 11.535], [4.978, 2.168, 6.91], [8.976, 4.977, 13.035], [8.179, 4.977, 10.384], [4.911, 2.234, 8.553], [9.001, 5.64, 6.517], [3.643, 4.31, 17.444], [5.216, 6.1, 6.331], [1.629, 1.094, 7.854], [2.162, 1.817, 11.06], [0.963, 3.523, 8.018], [6.448, 7.678, 10.994], [10.244, 8.055, 10.581], [6.499, 2.702, 10.915], [2.217, 0.167, 13.621], [2.302, 5.237, 17.375], [3.474, 5.364, 10.063], [3.859, 5.245, 12.709], [1.736, 0.878, 12.27], [6.573, 4.87, 8.424], [2.074, 9.091, 7.509], [7.264, 2.841, 12.329], [5.59, 1.312, 10.844], [8.296, 10.333, 13.144], [3.766, 0.444, 13.934], [8.028, 9.943, 11.614], [6.244, 4.941, 6.816], [4.938, 7.596, 6.858], [1.471, 7.997, 8.504], [6.199, 8.6, 7.131], [1.042, 6.544, 5.979], [1.518, 5.007, 5.696], [0.704, 3.779, 6.415], [11.268, 7.503, 15.154], [5.782, 1.184, 19.053], [7.523, 7.0, 20.76], [11.023, 4.477, 20.571], [7.565, 2.165, 18.521], [9.273, 5.884, 21.053], [9.269, 9.764, 22.506], [9.011, 3.661, 18.113], [7.523, 4.475, 20.569], [9.576, 6.2, 19.024], [4.023, 6.999, 20.762], [2.179, 8.725, 18.447], [5.772, 5.885, 21.052], [2.271, 0.637, 21.038], [9.276, 7.325, 22.573], [10.171, 9.094, 15.205], [11.022, 1.756, 20.752], [2.318, 6.174, 18.76], [9.856, 6.0, 15.009], [6.702, 1.501, 14.882], [5.245, 9.015, 17.88], [5.77, 9.765, 22.51], [5.773, 7.324, 22.576], [11.439, 4.299, 17.262], [7.52, 9.728, 20.557], [5.771, 4.511, 22.522], [11.023, 7.002, 20.751], [5.77, 2.069, 22.567], [11.023, 9.731, 20.555], [7.523, 8.474, 22.143], [0.88, 2.633, 15.275], [2.894, 3.102, 14.955], [4.023, 9.725, 20.556], [10.871, 7.884, 18.773], [10.836, 2.609, 18.61], [2.286, 2.049, 18.997], [7.509, 9.063, 15.865], [2.272, 5.885, 21.051], [11.023, 8.472, 22.138], [2.273, 4.511, 22.523], [2.272, 2.068, 22.569], [6.062, 3.528, 18.048], [4.023, 8.474, 22.143], [4.022, 1.752, 20.751], [10.796, 1.719, 16.921], [3.796, 4.942, 14.632], [11.023, 3.218, 22.15], [7.522, 3.218, 22.149], [9.314, 9.024, 18.352], [4.645, 1.801, 15.034], [9.271, 4.511, 22.525], [2.012, 9.023, 13.627], [4.021, 4.475, 20.567], [5.398, 3.662, 14.558], [4.217, 1.478, 16.864], [5.771, 0.636, 21.037], [2.268, 7.324, 22.573], [7.522, 1.752, 20.754], [9.244, 5.458, 17.127], [4.213, 2.504, 18.489], [9.272, 2.069, 22.571], [3.929, 7.977, 18.845], [9.34, 1.325, 19.12], [7.68, 4.544, 15.939], [0.511, 4.196, 14.028], [2.271, 9.764, 22.509], [6.057, 5.373, 17.138], [9.272, 0.638, 21.037], [5.377, 6.418, 18.814], [7.303, 6.752, 12.066], [7.467, 3.262, 14.269], [4.022, 3.218, 22.147], [7.765, 0.639, 17.241], [9.236, 2.289, 14.758], [8.688, 10.672, 15.204], [1.094, 6.966, 13.224], [1.347, 8.19, 12.702], [1.206, 0.798, 14.691], [7.62, 6.699, 17.379], [2.371, 6.055, 15.921], [10.024, 5.082, 13.977], [10.737, 7.027, 17.03], [5.035, 6.08, 15.672], [7.328, 8.915, 17.916]]}, "run_times": ["melt and quench of 2 cells with the learned potential PET-MAD, 64 runs (156 atoms): 2,902 to 4,770 s each on 4 vCPUs (AMD EPYC).", "r²SCAN relaxation, 127 runs (156 atoms): 248 to 3,036 s each on 16 vCPUs (AMD EPYC, Intel Xeon).", "HSE06 single point, 4 runs (156 atoms): 382 to 562 s each on 16 vCPUs (AMD EPYC)."]}